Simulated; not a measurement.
{"formula": "TaW2Se2S4", "space_group": "P3m1", "property": "a calculation that gave no result", "of": {"calculation": "magnetocrystalline anisotropy", "settings": {"functional": "r2SCAN", "self-consistent": false}}, "method": {"name": "magnetocrystalline anisotropy, for the crystal as relaxed in r²SCAN+rVV10", "program": "dft"}, "notes": ["The remaining notes are on the crystal's structure and ground state.", "The magnetic orders were compared without spin–orbit coupling, which is strong on Ta, and can change which is lowest.", "r²SCAN+rVV10 can give a metal moments that are too large, or that the real one lacks, and can choose the wrong order."], "caution": "The crystal's structure or ground state is in some doubt; see the notes after the results.", "structure": {"cell": {"a": 3.258, "c": 19.56}, "sites": [["Ta", "1a", 0, 0, 0], ["W", "1a", 0, 0, 0.3564], ["W", "1b", "1/3", "2/3", 0.6723], ["Se", "1b", "1/3", "2/3", 0.0887], ["Se", "1b", "1/3", "2/3", 0.9114], ["S", "1a", 0, 0, 0.5939], ["S", "1a", 0, 0, 0.7507], ["S", "1b", "1/3", "2/3", 0.2781], ["S", "1b", "1/3", "2/3", 0.4349]], "relaxed_in": "r²SCAN+rVV10", "starting_structure": "a calculated one from the Alexandria database"}, "ground_state": {"method": "r²SCAN+rVV10", "program": "dft", "energy_above_hull_meV_per_atom": 62, "magnetic_order": "ferromagnetic", "kind_of_order_is_decided_in_this_method": false}, "notes_on_the_results": {"notes": ["The anisotropy is not settled, since the spins' response to spin–orbit coupling could not be solved.", "The remaining notes are on the crystal's structure and ground state.", "The magnetic order is undecided, since the lowest states are too close to rank with confidence."]}, "run_times": {"this_calculation": ["r²SCAN single point with force-theorem magnetic anisotropy, stopped by an error (9 atoms, 288 k-points, spin-polarised): 58 s on 16 vCPUs (AMD EPYC)."]}}